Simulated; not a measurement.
{"formula": "Li2SrRu2O7", "space_group": "I4/mmm", "property": "magnetic ordering temperature, exchange couplings and magnons", "method": {"name": "r²SCAN linear response, with a classical Monte Carlo", "program": "The DFT code and UppASD 6.0.2"}, "notes": ["The spins are turned slightly, with all the electrons free to relax, and the energy is mapped on E = −Σ J e·e over pairs of unit vectors, so a positive J favours parallel spins.", "The magnons are from linear spin-wave theory without anisotropy.", "The Curie–Weiss temperature is much rougher than an ordering temperature, and can have the wrong sign where couplings compete.", "A coupling's neighbours are the number of such pairs that an atom of its first site has, on average.", "With the same couplings, quantum spins S would have mean-field and Curie–Weiss temperatures (S + 1)/S times as large as these classical ones.", "An element's sites are numbered as they come in the structure.", "The remaining notes are on the crystal's structure and ground state.", "r²SCAN can choose the wrong magnetic order, or give one to a crystal that really has none."], "caution": "Some of these results are doubtful; see the notes after them.", "values": {"neel_temperature_K": 275, "mean_field_temperature_K": 499, "curie_weiss_temperature_K": -547, "model_keeps_the_order": true, "magnon_bandwidth_meV": 115, "fastest_magnon_speed_km_per_s": 43, "slowest_magnon_speed_km_per_s": 0.24, "mean_spins_with_what_they_induce_μB": {"Ru": 2.56}, "chief_couplings": [{"pair": "Ru–Ru", "distance_Å": 3.86, "neighbours": 4, "spins": "opposed", "J_meV": -29.0}, {"pair": "Ru–Ru", "distance_Å": 4.07, "neighbours": 1, "spins": "opposed", "J_meV": -9.0}, {"pair": "Ru–Ru", "distance_Å": 5.43, "neighbours": 2, "spins": "parallel", "J_meV": -1.7}, {"pair": "Ru–Ru", "distance_Å": 5.43, "neighbours": 2, "spins": "opposed", "J_meV": -1.0}, {"pair": "Ru–Ru", "distance_Å": 5.46, "neighbours": 4, "spins": "parallel", "J_meV": 2.0}, {"pair": "Ru–Ru", "distance_Å": 7.72, "neighbours": 4, "spins": "parallel", "J_meV": -2.9}, {"pair": "Ru–Ru", "distance_Å": 8.63, "neighbours": 8, "spins": "opposed", "J_meV": -0.9}]}, "structure": {"cell": {"a": 3.859, "c": 17.539}, "sites": [["Li", "4d", 0, 0.5, 0.25], ["Sr", "2a", 0, 0, 0], ["Ru", "4e", 0, 0, 0.384], ["O", "2b", 0, 0, 0.5], ["O", "4e", 0, 0, 0.2786], ["O", "8g", 0, 0.5, 0.109]], "relaxed_in": "r²SCAN", "starting_structure": "a calculated one from the Open Quantum Materials Database"}, "ground_state": {"method": "r²SCAN", "program": "dft", "energy_above_hull_meV_per_atom": 44, "magnetic_order": "antiferromagnetic"}, "notes_on_the_results": {"notes": ["In this calculation it is an insulator. The moment on O2 (0.29 μB) counts as induced, and not as a spin. Induced moments are by Hirshfeld's partitioning.", "All of one atom's couplings add up to: Ru +129 meV. In such a sum each counts as positive where it favours this order. The model fades them out between 7 and 14 Å, and each sum is of the faded ones, though the chief couplings are given whole. In the model, parallel spins lie 135 meV per spin above this order, with the structure held.", "In the model this order is stable against every small turn, so no spiral, canting or other order lies lower.", "In one direction its order has next to no stiffness, since its layers or chains are hardly coupled or since couplings cancel, and a lone layer or chain of such spins never quite orders. So the Monte Carlo's figure is only an estimate: the temperature at which the order spreads across the finite sample that was simulated, or across one of its layers. Whether and where the real crystal orders would depend on its anisotropy and on quantum fluctuations, which are left out.", "The response is on a k-mesh of 100 points, with a smearing of 0.05 eV.", "Moments on 4d and 5d elements, here Ru, often shrink when they're turned far, which this model leaves out.", "The remaining notes are on the crystal's structure and ground state.", "Without a U, the gap in r²SCAN of a compound with moments on an open d shell can be several times too narrow.", "The ground state leaves out spin–orbit coupling, which is strong on Ru, and can change or remove the moments, and with them the order and any gap."]}, "run_times": {"this_property": ["r²SCAN single point (24 atoms, 75 k-points, spin-polarised, light settings): 7 s on 16 vCPUs (Intel Xeon).", "r²SCAN single point with exchange couplings (24 atoms, 100 k-points, spin-polarised): 3.2 min on 16 vCPUs (Intel Xeon).", "UppASD, classical Heisenberg Monte Carlo temperature scan with the model's ground state and spin waves (4 spins and 332 couplings per cell, supercells of some thousands of spins): 5.4 min on 2 vCPUs (AMD EPYC).", "Together these used 63 vCPU-minutes."]}}